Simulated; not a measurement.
{"material": "amorphous Si₃N₄", "defect": "Ru in place of Si", "method": "These results are calculated by density functional theory, in the hybrid HSE06 unless a key names another functional. The film is modelled by 6 periodic cells, with no surface, which were chosen from 32 for a low energy, a wide gap and few dangling bonds. First learned NEP potentials quenched them from the melt at about 20 K/ps and a chosen density, with springs against gas molecules, and the learned PET-MAD-S 1.6 annealed those. r²SCAN then aged each by keeping whichever of over 100 local disturbances lowered it, and r²SCAN+rVV10 relaxed it to zero stress. Plain r²SCAN then relaxed its atoms once more. Each site is a random Si atom of a cell. The film only relaxes about the defect, and isn't melted or annealed with it, so an impurity that was there during growth may be bonded otherwise. Our plane-wave PAW DFT code relaxed each charge at fixed volume and spin, first in r²SCAN (500 eV) from distorted starts and from the neighbouring charges' structures, and then in HSE06 (450 eV) from the best of those, and at some sites also from the bond that two holes make in the cell with nothing added, at Γ. Spin–orbit coupling and zero-point motion are left out. Charged cells have Kumagai and Oba's correction, and vertical levels that of Gake et al., both in our own code, with the film's dielectric constants from perturbation theory in r²SCAN, at Γ in one to three of its cells. A carrier that is trapped away from the defect gets a point charge of its own, even in a neutral cell. Where such a neutral has one pair and no spin, the defect's point charge is shifted by the dipole of the ions' moves. With a distant carrier the correction is rough, and can be off by more than the error stated below.", "known_error": "In our tests, mostly on vacancies, H and main-group guests in oxides and nitrides, a site's thermodynamic level in HSE06 moved by 0.05 eV in VASP at the same structures (root mean square), by 0.2 in a cell four times as large, and by 0.2 with 60% more starts, which moved a mean of six sites by 0.1. Most hardly moved, and a few by 1 eV or more. Those starts moved HSE06's vertical levels by 0.4 eV, and formation energies in both HSE06 and r²SCAN by 0.2, apart from two sites in Si₃N₄. Where we compared them, HSE06's gaps of such cells lay from about 1.5 eV under measured ones (SiO₂ and AlN) to about 1 over (Nb₂O₅), so whether a level near an edge is in a real film's gap isn't settled.", "check_against_measurements": "We found no measured level of an identified defect in an amorphous nitride. In HSE06, eleven vertical levels in amorphous oxides were 0.9 eV from measured absorption, photoemission and detrapping energies (root mean square), which misses our bar of 0.6, though an absorption also has the attraction that these leave out. The error in a change was 1.2 eV, against 2.1 for predicting none. HSE06's thermodynamic levels in two silicate glasses failed against redox potentials in melts: under 80% of pairs were in order, and changes were worse than predicting none. A melt compensates each charge and these cells don't, and the errors follow the defect's charge, by about 1 eV for each unit.", "definitions": "A level is the Fermi level at which two relaxed charges are equal in energy, whatever barrier lies between them. A vertical level keeps the atoms of its first charge, and has no attraction between electron and hole. Each method's edges are its own highest filled and lowest empty levels of the same cell with nothing added. They can be tail states, and they and the film's own traps can lie on the miscoordinated atoms that a fast quench leaves. U is the level at which a charge gains an electron less that at which it loses one. It is given only at sites where every carrier is on or beside the defect, and the spin on the Ru changes in both steps with no bond between anions made or broken, so its mean needn't be the difference of the mean levels. A carrier counts as spread if under about half of it lies in a sphere of 15 atoms' volume. So small a cell can't hold a shallow, hydrogen-like state. A state with no unpaired electron is spin-restricted. Each method has its own state of each charge, which is the lowest that it found before any correction, except that one with a spread carrier has to be 0.7 eV lower to count, and one with a carrier trapped elsewhere 0.5 eV. Charges that weren't tried can be lower, as the film itself can trap further carriers. A bond is any contact within 0.45 Å of the covalent radii's sum that no third atom bridges at over 80°. But two cations, or two anions, that have two N or O neighbours in common count as bonded only if they share a filled orbital near the gap. Formation energies have the Fermi level at the method's own valence edge, and exchange atoms with hcp Ru and Si. They leave out what the glass itself gained, where undoing the defect shows a gain. If the Ru held all the change, its formal valence would be the charge plus 4.", "charges_tried": ["+2", "+1", "0", "−1", "−2"], "sites": 6, "levels": [{"charges": "+2/+1", "above_valence_edge_in_hse06_ev": {"mean": 0.19, "standard_deviation": 0.24, "sites": 6}, "below_conduction_edge_in_hse06_ev": {"mean": 4.02, "standard_deviation": 0.37, "sites": 6}, "above_valence_edge_by_site_in_hse06_ev": [0.49, -0.21, 0.22, 0.1, 0.19, 0.35], "above_valence_edge_where_all_carriers_are_on_or_beside_the_defect_in_hse06_ev": {"mean": 0.11, "standard_deviation": 0.29, "sites": 3}, "above_valence_edge_in_r2scan_ev": {"mean": -0.4, "standard_deviation": 0.29, "sites": 6}, "notes_on_hse06": ["At 3 of the 6 sites a carrier lies mainly on the film's atoms beyond the defect's first neighbours at charge +2, in a trap that the film has anyway or that the defect made.", "At 1 of the 6 sites it lies below the valence edge, so charge +2 is at best metastable."]}, {"charges": "+1/0", "above_valence_edge_in_hse06_ev": {"mean": 0.66, "standard_deviation": 0.31, "sites": 6}, "below_conduction_edge_in_hse06_ev": {"mean": 3.55, "standard_deviation": 0.47, "sites": 6}, "above_valence_edge_by_site_in_hse06_ev": [0.64, 0.41, 0.52, 0.31, 1.03, 1.03], "above_valence_edge_in_r2scan_ev": {"mean": 0.26, "standard_deviation": 0.21, "sites": 6}}, {"charges": "0/−1", "above_valence_edge_in_hse06_ev": {"mean": 1.85, "standard_deviation": 0.34, "sites": 6}, "below_conduction_edge_in_hse06_ev": {"mean": 2.36, "standard_deviation": 0.32, "sites": 6}, "above_valence_edge_by_site_in_hse06_ev": [2.46, 1.8, 1.67, 1.46, 1.76, 1.94], "above_valence_edge_in_r2scan_ev": {"mean": 1.41, "standard_deviation": 0.3, "sites": 6}}, {"charges": "−1/−2", "above_valence_edge_in_hse06_ev": {"mean": 2.78, "standard_deviation": 0.47, "sites": 6}, "below_conduction_edge_in_hse06_ev": {"mean": 1.43, "standard_deviation": 0.49, "sites": 6}, "above_valence_edge_by_site_in_hse06_ev": [3.37, 2.65, 2.85, 2.0, 2.67, 3.13], "above_valence_edge_in_r2scan_ev": {"mean": 2.2, "standard_deviation": 0.4, "sites": 6}}], "vertical_levels": [{"from_charge": "+2", "to_charge": "+1", "above_valence_edge_in_hse06_ev": {"mean": 0.79, "standard_deviation": 0.3, "sites": 3}, "below_conduction_edge_in_hse06_ev": {"mean": 3.37, "standard_deviation": 0.58, "sites": 3}, "above_valence_edge_by_site_in_hse06_ev": [null, 0.5, null, null, 0.8, 1.09], "notes_on_hse06": ["At 3 of the 6 sites there is no value, as a carrier lay away from the defect, the orbital nearest the gap wasn't the defect's, the changed state wasn't found on it, or a calculation failed. Any mean leaves such sites out."]}, {"from_charge": "+1", "to_charge": "+2", "above_valence_edge_in_hse06_ev": {"mean": -0.36, "standard_deviation": 0.04, "sites": 2}, "below_conduction_edge_in_hse06_ev": {"mean": 4.37, "standard_deviation": 0.17, "sites": 2}, "above_valence_edge_by_site_in_hse06_ev": [null, null, null, null, -0.39, -0.34], "notes_on_hse06": ["At 4 of the 6 sites there is no value, as a carrier lay away from the defect, the orbital nearest the gap wasn't the defect's, the changed state wasn't found on it, or a calculation failed. Any mean leaves such sites out.", "At 2 of the 6 sites it lies within the valence band."]}, {"from_charge": "+1", "to_charge": "0", "above_valence_edge_in_hse06_ev": {"mean": 1.49, "standard_deviation": 0.52, "sites": 6}, "below_conduction_edge_in_hse06_ev": {"mean": 2.72, "standard_deviation": 0.68, "sites": 6}, "above_valence_edge_by_site_in_hse06_ev": [1.24, 1.28, 1.1, 1.04, 1.98, 2.31]}, {"from_charge": "0", "to_charge": "+1", "above_valence_edge_in_hse06_ev": {"mean": 0.06, "standard_deviation": 0.07, "sites": 4}, "below_conduction_edge_in_hse06_ev": {"mean": 4.1, "standard_deviation": 0.24, "sites": 4}, "above_valence_edge_by_site_in_hse06_ev": [0.08, null, -0.04, null, 0.1, 0.1], "notes_on_hse06": ["At 2 of the 6 sites there is no value, as a carrier lay away from the defect, the orbital nearest the gap wasn't the defect's, the changed state wasn't found on it, or a calculation failed. Any mean leaves such sites out.", "At 1 of the 6 sites it lies within the valence band."]}, {"from_charge": "0", "to_charge": "−1", "above_valence_edge_in_hse06_ev": {"mean": 2.61, "standard_deviation": 0.3, "sites": 6}, "below_conduction_edge_in_hse06_ev": {"mean": 1.6, "standard_deviation": 0.3, "sites": 6}, "above_valence_edge_by_site_in_hse06_ev": [3.18, 2.45, 2.48, 2.32, 2.69, 2.53]}, {"from_charge": "−1", "to_charge": "0", "above_valence_edge_in_hse06_ev": {"mean": 1.08, "standard_deviation": 0.45, "sites": 5}, "below_conduction_edge_in_hse06_ev": {"mean": 3.14, "standard_deviation": 0.5, "sites": 5}, "above_valence_edge_by_site_in_hse06_ev": [1.74, 0.68, 0.9, null, 0.74, 1.34], "notes_on_hse06": ["At 1 of the 6 sites there is no value, as a carrier lay away from the defect, the orbital nearest the gap wasn't the defect's, the changed state wasn't found on it, or a calculation failed. Any mean leaves such sites out."]}, {"from_charge": "−1", "to_charge": "−2", "above_valence_edge_in_hse06_ev": {"mean": 3.55, "standard_deviation": 0.5, "sites": 6}, "below_conduction_edge_in_hse06_ev": {"mean": 0.66, "standard_deviation": 0.54, "sites": 6}, "above_valence_edge_by_site_in_hse06_ev": [4.07, 3.29, 3.76, 2.7, 3.55, 3.91]}, {"from_charge": "−2", "to_charge": "−1", "above_valence_edge_in_hse06_ev": {"mean": 1.97, "standard_deviation": 0.38, "sites": 6}, "below_conduction_edge_in_hse06_ev": {"mean": 2.24, "standard_deviation": 0.37, "sites": 6}, "above_valence_edge_by_site_in_hse06_ev": [2.44, 2.08, 2.0, 1.31, 1.82, 2.18]}], "u_by_charge_in_hse06_ev": {"+1": {"mean": 0.72, "standard_deviation": 0.11, "sites": 3}, "0": {"mean": 1.19, "standard_deviation": 0.38, "sites": 6}, "−1": {"mean": 0.93, "standard_deviation": 0.24, "sites": 6}}, "states_in_hse06": [{"charge": "+2", "sites_by_where_its_carriers_lie": {"some trapped elsewhere in the film": 3, "on or beside the defect": 3}, "sites_where_it_is_the_lowest_of_the_charges_tried_somewhere_in_the_gap": 5, "sites_by_unpaired_electrons": {"0": 3, "2": 3}, "sites_by_element_with_most_spin": {"N": 2, "Ru": 1}, "sites_with_a_new_bond_between_anions": {"N–N": 1}, "the_guests_spin_and_bonds_are_of": "the 3 of these sites with no carrier elsewhere", "spin_on_the_added_Ru_where_the_state_has_unpaired_electrons": {"mean": 1.06, "sites": 1}, "bonds_of_the_added_Ru": {"N": {"mean_number": 5.0, "mean_length_angstrom": 1.97}}, "formation_energy_in_r2scan_ev": {"mean": 5.19, "standard_deviation": 0.82, "sites": 6}}, {"charge": "+1", "sites_by_where_its_carriers_lie": {"on or beside the defect": 6}, "sites_where_it_is_the_lowest_of_the_charges_tried_somewhere_in_the_gap": 6, "sites_by_unpaired_electrons": {"1": 5, "3": 1}, "sites_by_element_with_most_spin": {"Ru": 5, "N": 1}, "spin_on_the_added_Ru_where_the_state_has_unpaired_electrons": {"mean": 0.74, "standard_deviation": 0.52, "sites": 6}, "bonds_of_the_added_Ru": {"N": {"mean_number": 4.8, "mean_length_angstrom": 1.99}}, "formation_energy_in_r2scan_ev": {"mean": 4.79, "standard_deviation": 0.61, "sites": 6}}, {"charge": "0", "sites_by_where_its_carriers_lie": {"on or beside the defect": 6}, "sites_where_it_is_the_lowest_of_the_charges_tried_somewhere_in_the_gap": 6, "sites_by_unpaired_electrons": {"0": 3, "2": 3}, "sites_by_element_with_most_spin": {"Ru": 3}, "spin_on_the_added_Ru_where_the_state_has_unpaired_electrons": {"mean": 1.31, "standard_deviation": 0.1, "sites": 3}, "bonds_of_the_added_Ru": {"N": {"mean_number": 4.7, "mean_length_angstrom": 2.0}}, "formation_energy_in_r2scan_ev": {"mean": 5.04, "standard_deviation": 0.62, "sites": 6}}, {"charge": "−1", "sites_by_where_its_carriers_lie": {"on or beside the defect": 6}, "sites_where_it_is_the_lowest_of_the_charges_tried_somewhere_in_the_gap": 6, "sites_by_unpaired_electrons": {"1": 5, "3": 1}, "sites_by_element_with_most_spin": {"Ru": 6}, "spin_on_the_added_Ru_where_the_state_has_unpaired_electrons": {"mean": 0.98, "standard_deviation": 0.62, "sites": 6}, "bonds_of_the_added_Ru": {"N": {"mean_number": 5.0, "mean_length_angstrom": 2.1}}, "formation_energy_in_r2scan_ev": {"mean": 6.46, "standard_deviation": 0.91, "sites": 6}}, {"charge": "−2", "sites_by_where_its_carriers_lie": {"on or beside the defect": 6}, "sites_where_it_is_the_lowest_of_the_charges_tried_somewhere_in_the_gap": 6, "sites_by_unpaired_electrons": {"2": 3, "0": 3}, "sites_by_element_with_most_spin": {"Ru": 3}, "spin_on_the_added_Ru_where_the_state_has_unpaired_electrons": {"mean": 1.5, "standard_deviation": 0.17, "sites": 3}, "bonds_of_the_added_Ru": {"N": {"mean_number": 4.5, "mean_length_angstrom": 2.12}}, "formation_energy_in_r2scan_ev": {"mean": 8.66, "standard_deviation": 1.24, "sites": 6}}], "film": {"cells": 6, "atoms_in_a_cell": {"N": 64, "Si": 48}, "atoms_of_all_its_cells_by_number_of_bonds_in_r2scan": {"N": {"2": 9, "3": 355, "4": 20}, "Si": {"4": 277, "5": 11}}, "density_in_r2scan_rvv10_g_per_cm3": 3.07, "static_dielectric_constant_in_r2scan": 8.51, "electronic_dielectric_constant_in_r2scan": 4.21, "gap_in_hse06_ev": 4.21, "gap_in_r2scan_ev": 3.29, "cells_found_to_trap_one_hole_stably_with_nothing_added_in_hse06": "6 of 6", "level_of_that_hole_above_valence_edge_in_hse06_ev": {"mean": 0.37, "standard_deviation": 0.08, "sites": 6}, "cells_found_to_trap_one_electron_stably_with_nothing_added_in_hse06": "6 of 6", "level_of_that_electron_above_valence_edge_in_hse06_ev": {"mean": 3.05, "standard_deviation": 0.23, "sites": 6}}, "run_times": ["a batch of r²SCAN relaxations in our DFT code, 141 runs (112 atoms): 10 to 728 s each on 16 vCPUs (AMD EPYC, Intel Xeon).", "a batch of HSE06 relaxations in our DFT code, 43 runs (112 atoms): 22 to 549 s each on 16 vCPUs (AMD EPYC, Intel Xeon).", "a batch of HSE06 single points in our DFT code, 6 runs (112 atoms): 207 to 472 s each on 16 vCPUs (AMD EPYC).", "a further HSE06 relaxation in our DFT code, 2 runs (112 atoms): 73 to 299 s each on 16 vCPUs (Intel Xeon).", "a further r²SCAN relaxation in our DFT code (112 atoms): 14 s on 16 vCPUs (Intel Xeon)."]}